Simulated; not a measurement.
{"formula": "LiNpBr4", "space_group": "Imma", "property": "effective masses", "method": {"name": "r²SCAN+rVV10 without spin–orbit coupling or phonons, as the bare bands' conductivity masses, averaged over each edge's carriers at 300 K", "program": "The DFT code and BoltzTraP2 26.3.1"}, "notes": ["A carrier's mass is the harmonic mean over directions.", "The distance to the next band is the least at one k-point, among the states within 0.1 eV of the edge.", "The masses are averaged over magnetic domains.", "The moments are held in their order, which a real crystal may have lost at 300 K. Another order, even of nearly the same energy, can halve or double a heavy mass.", "Values are capped at 50 mₑ. A heavier mass is only rough, and the interpolation's noise can make it far too light.", "In reality an actinide's 5f bands are much changed by spin–orbit coupling and by correlation, which are left out, so the figures for any edge that is made of them are only a rough guide.", "The remaining notes are on the crystal's structure and ground state.", "A partly filled 5f shell has several states in r²SCAN, and a calculation can end in one that is up to 0.1 eV per atom above the lowest, with another gap and another ranking of the magnetic orders.", "The ground state's moments on neptunium are the spins alone, without the orbital moments that spin–orbit coupling brings. The real moments on neptunium, and their order, may be quite different, or they may vanish.", "r²SCAN puts the filled 5f levels of neptunium too high and the empty ones too low, so the real gap may be much wider than r²SCAN's, as it was by 1.5 to 2 eV in our tests of three dioxides.", "With spin–orbit coupling a gap in r²SCAN+rVV10 is usually too narrow, so it needn't be nearer the real one than the gap without.", "r²SCAN+rVV10 can choose the wrong magnetic order, or give one to a crystal that really has none."], "caution": "Some of these results are doubtful; see the notes after them.", "structure": {"cell": {"a": 7.74, "b": 8.741, "c": 11.086}, "sites": [["Li", "4c", 0.25, 0.25, 0.25], ["Np", "4a", 0, 0, 0], ["Br", "8h", 0, 0.0345, 0.2556], ["Br", "8i", 0.2511, 0.25, 0.9942]], "relaxed_in": "r²SCAN+rVV10", "starting_structure": "a calculated one from the Alexandria database"}, "values": {"electron_mass_mₑ": "over 50", "electron_masses_by_direction_mₑ": {"along b": "over 50", "along c": "over 50", "along a": "over 50"}, "electron_density_of_states_mass_mₑ": 31, "effective_density_of_conduction_states_at_300_K_per_cm3": 4.3e+21, "distance_to_the_next_conduction_band_of_its_spin_eV": 0.0, "hole_mass_mₑ": 22, "hole_masses_by_direction_mₑ": {"along c": 17, "along b": 21, "along a": 34}, "hole_density_of_states_mass_mₑ": 16, "effective_density_of_valence_states_at_300_K_per_cm3": 1.6e+21, "distance_to_the_next_valence_band_of_its_spin_eV": 0.0}, "ground_state": {"method": "r²SCAN+rVV10", "program": "dft", "energy_above_hull_meV_per_atom": 69, "magnetic_order": "antiferromagnetic", "kind_of_order_is_decided_in_this_method": false}, "notes_on_the_results": {"notes": ["Electrons: 260 mₑ along b, 1300 along c and 2000 along a, with a harmonic mean of 590. Their density-of-states mass, with all bands and valleys, is 30.8 mₑ. At the edge's own wavevector, the next band of its spin lies 0.01 eV higher. Among the states within 0.1 eV of the edge, that vertical distance falls to zero.", "The gap of these bands, 1.88 eV, is well under HSE06's, 3.51, so their edges may be other states than the real ones, or have other shapes.", "The magnetic cell is twice as large as the crystal's primitive cell. That folds the bands, so the next band can be the same one, brought from another wavevector.", "The remaining notes are on the crystal's structure and ground state.", "Its orders lie further apart than couplings of spins could put them, mostly by their fillings of the 5f orbitals, so the order is in doubt."], "on_the_method": {"known_error": "We have no test on magnets or on bands as narrow as its electrons' and holes', whose masses depend strongly on the functional, and whose real carriers often hop as small polarons."}}, "run_times": {"this_property": ["r²SCAN+rVV10 single point with band energies, 4 runs (24 atoms, 64 k-points, spin-polarised): from 3.1 min (bands at 24 k-points) to 8.3 min (bands at 128 k-points) on 16 vCPUs (Intel Xeon), summing to 26 min.", "BoltzTraP2, band interpolation and Boltzmann transport (24 atoms, 30 bands, 112 irreducible k-points): 6 s on 4 vCPUs (AMD EPYC).", "Together these used 6.9 vCPU-hours."]}}